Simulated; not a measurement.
{"formula": "BaBPO5", "space_group": "P3_221", "property": "refractive index and optical absorption", "method": {"name": "r²SCAN by independent particles, moved to HSE06's gap, without excitons, local fields, phonons or spin–orbit coupling", "program": "dft", "known_error": "In our tests on 54 crystals with direct gaps over 1.2 eV, it missed the refractive index measured below the gap by 3% on average, while Abbe numbers were about a quarter too high, and absorption near the edge was often only half the measured."}, "notes": ["The onsets share the error of HSE06's gap. In our tests on 19 crystals other than halides to which it gave over 6 eV, HSE06 missed the measured gap, mostly an edge of absorption, by 0.65 eV on average, and was usually too narrow.", "The remaining notes are on the crystal's structure and ground state.", "The gap in r²SCAN is typically 20 to 30% too narrow, by our tests."], "structure": {"cell": {"a": 7.136, "c": 6.996}, "sites": [["Ba", "3a", 0.3939, 0, "2/3"], ["B", "3a", 0.9068, 0, "2/3"], ["P", "3b", 0.389, 0, "1/6"], ["O", "3b", 0.9596, 0, "1/6"], ["O", "6c", 0.1391, 0.3217, 0.9632], ["O", "6c", 0.1432, 0.5702, 0.7006]], "relaxed_in": "r²SCAN", "starting_structure": "a measured one from the Crystallography Open Database"}, "values": {"refractive_index_at_long_wavelengths": 1.65, "electronic_permittivity": 2.72, "refractive_index_at_589_nm": 1.66, "refractive_index_at_589_nm_by_polarisation": {"across c": 1.66, "along c": 1.67}, "birefringence_at_long_wavelengths": 0.017, "birefringence_at_589_nm": 0.018, "abbe_number": 83, "onset_of_direct_absorption_at_1_per_μm_eV": 8.39, "onset_above_band_gap_eV": 0.86, "onset_of_direct_absorption_at_10_per_μm_eV": 8.78, "direct_absorption_at_589_nm_per_μm": 0, "efficiency_of_an_ideal_solar_cell_0.5_μm_thick_by_direct_absorption_percent": 0.0}, "ground_state": {"method": "r²SCAN", "program": "dft", "energy_above_hull_meV_per_atom": 0, "magnetic_order": "none"}, "notes_on_the_results": {"notes": ["Every transition is moved up by 1.13 eV, which makes the least direct gap 7.53 eV, as in HSE06. That is also its band gap.", "The transition across r²SCAN's least direct gap, at Γ, is weak: its Kane energy 2|p|²/m is 0.04 eV, as a mean over polarisations (0.00 across c and 0.13 along c). The first transition at that point whose mean Kane energy is 1 eV or more lies 1.50 eV higher.", "Direct absorption that is under 1 per μm, but can still matter in a thick piece, begins at the least direct gap of 7.53 eV.", "The polarisations' onsets lie close together: their spread, from where one reaches 1 per μm to where all do, is 0.04 eV.", "Up to 15 eV, the mean ε₂, smoothed, has a peak of 3.5 at 11.0 eV."]}, "run_times": {"this_property": ["HSE06 single point (24 atoms, 18 k-points): 22 s on 16 vCPUs (AMD EPYC).", "r²SCAN single point with independent-particle optics, 2 runs (24 atoms, 4×4×4 k-mesh): 16 s (1 k-point for the optics, 63 empty bands) and 5.7 min (88 empty bands) on 4 vCPUs (AMD EPYC).", "Together these used 30 vCPU-minutes."]}}